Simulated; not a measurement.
{"formula": "La5InGa2", "space_group": "I4/mcm", "property": "magnetic moments under pressure", "method": {"name": "r²SCAN, from cells of slightly less and more volume with the shape and atoms relaxed, at 0 K", "program": "dft", "known_error": "In our tests of r²SCAN on three strongly magnetic metals, the net moment's fall with pressure was within 12% of the measured one in two of them, but three times too small in YFe₂, and in 29 crystals whose d ln m/d ln V was 1 or more, another meta-GGA found no magnetic order in half, and typically differed by a factor of two in the rest."}, "caution": "Some of these results are doubtful; see the notes after them.", "structure": {"cell": {"a": 8.259, "c": 14.787}, "sites": [["La", "4c", 0, 0, 0], ["La", "16l", 0.1737, 0.6737, 0.1461], ["In", "4a", 0, 0, 0.25], ["Ga", "8h", 0.3844, 0.8844, 0]], "relaxed_in": "r²SCAN", "starting_structure": "a calculated one from the Alexandria database"}, "values": {"log_moment_slope_with_log_volume": null, "hydrostatic_bulk_modulus_GPa": 38.0}, "ground_state": {"method": "r²SCAN", "program": "dft", "energy_above_hull_meV_per_atom": 7, "magnetic_order": "ferromagnetic", "kind_of_order_is_decided_in_this_method": false}, "notes_on_the_results": {"notes": ["With 2% less and more volume (steps of 0.02 in ln V), and the shape and atoms relaxed, in the same magnetic order, the pressure changes by +0.80 and −0.72 GPa, which is a bulk modulus of 38.0 GPa. Each 1% of volume changes a by 0.05% and c by 0.89%.", "The integral of the spin density's size, which is 0.21 μB per atom, changes by +2.37% when squeezed and by +1.44% when stretched. Those make no single slope, as where the spin state changes. The squeezed side alone gives a d ln m/d ln V of −1.18 and the stretched side 0.72, and neither counts as a result.", "Its elastic constants give a hydrostatic bulk modulus of 40.2 GPa instead, so the modulus and any slopes are rough.", "The remaining notes are on the crystal's structure and ground state.", "DFT often gives a metal weak moments that the real one lacks, so this one's may not be real."]}, "run_times": {"this_property": ["r²SCAN relaxation in a fixed cell, 5 runs (16 atoms, 200 k-points, spin-polarised): from 95 s (2 steps) to 3.8 min (4 steps) on 16 vCPUs (Intel Xeon), summing to 15 min."]}}